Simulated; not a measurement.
{"formula": "CaAg4Zn2Al", "space_group": "R-3m", "property": "optical response and colour of a metal", "method": {"name": "r²SCAN", "program": "dft", "known_error": "In our tests on 21 metals, its reflectance near 633 nm missed the measured one by 4 percentage points in the median, but by 19 to 28 in copper, TiN and AuAl₂, and in an earlier test by 38 in VN."}, "notes": ["The spectrum is that of independent particles, without local fields or spin–orbit coupling. The free electrons' damping isn't calculated, but taken as 0.1 eV. The transitions between bands are smeared by 0.1 eV, and their lifetimes, which would smooth peaks and dips, are left out.", "A reflectance is a flat surface's at normal incidence, and the colour is that of its mirror reflection in daylight. They and ε are means over polarisations. The film is free-standing and has that mean ε, and the sunlight is AM1.5G. The sphere is far smaller than the wavelength, and a value for a range is a mean over photon energy. The dip is the lowest clear local minimum from 390 to 750 nm, and its place is only rough.", "r²SCAN puts the filled d bands of Ag too high, so any transitions from them begin too low, in a true metal by some tenths of an eV.", "The lowest plasmon is taken as the first energy at which ε₁ rises through zero with an ε₂ under 2, or under 5 if that zero is sharp. The strongest peak of energy loss can lie far higher. Over 8 eV ε₁ often grazes zero, so the plasmon can be many eV wide, and another zero could have counted. Its energy hasn't been tested against measurement."], "structure": {"cell": {"a": 4.477, "c": 25.693}, "sites": [["Ca", "3a", 0, 0, 0], ["Ag", "6c", 0, 0, 0.1319], ["Ag", "6c", 0, 0, 0.4003], ["Zn", "6c", 0, 0, 0.2459], ["Al", "3b", 0, 0, 0.5]], "relaxed_in": "r²SCAN", "starting_structure": "a calculated one from the Alexandria database"}, "values": {"unscreened_plasma_energy_of_free_electrons_eV": 6.89, "least_unscreened_plasma_energy_over_polarisations_eV": 6.01, "polarisation_of_plasmon_and_onset": "across c", "lowest_plasmon_eV": 8.36, "interband_onset_eV": null, "reflectance_percent": {"450 nm": 64, "550 nm": 65, "633 nm": 75, "650 nm": 77}, "permittivity_at_633_nm": {"ε1": -13, "ε2": 14}, "dip_in_reflectance": {"wavelength_nm": 460, "reflectance_percent": 64}, "interband_ε2": {"0.5 eV": 66, "0.75 eV": 40, "1 eV": 29, "1.25 eV": 17, "1.5 eV": 14, "2 eV": 13, "3 eV": 9.6, "5 eV": 3.3}, "plasmonic_quality_−ε1/ε2_at_633_nm": 0.91, "colour_CIELAB": {"L*": 85, "a*": 3, "b*": 2, "C*": 4}, "sunlight_absorbed_by_an_opaque_piece_percent": 22, "daylight_through_a_10_nm_film_percent": 29, "width_of_hyperbolic_range_eV": 0.0, "absorption_of_a_small_sphere_in_water_um2_per_um3": {"400 to 700 nm": 18, "700 to 1350 nm": 2.5}, "mean_interband_ε2_from_800_to_2500_nm": 30}, "ground_state": {"method": "r²SCAN", "program": "dft", "energy_above_hull_meV_per_atom": 115, "magnetic_order": "none"}, "notes_on_the_results": {"notes": ["The free electrons' plasma energy is 6.89 eV (7.3 across c and 6.0 along c). The plasmon is given for light polarised across c, where the crystal conducts best. With the transitions between bands, the lowest plasmon lies at 8.36 eV, where that polarisation's ε₁ rises through zero and ε₂, with the free electrons' part, is 1.8. By axis, the lowest plasmons are: none under 8 eV across c and 7.93 eV along c.", "Up to 8 eV, the mean ε₂ of the transitions between bands has a local peak of 3.4 at 5.8 eV. For light polarised across c, the ε₂ of the transitions between bands is already over 1 at 0.3 eV, the lowest energy that is looked at, so no onset is given. A clear window, in which it stays under 1 just above the plasmon, is looked for only where the plasmon lies under 5 eV.", "At 633 nm, depending on the polarisation, it reflects 76% across c and 71% along c, a contrast of 5 points.", "Between 0.5 and 5 eV, a small sphere of it in water absorbs with its most prominent peak at 4.28 eV, where its cross-section for each volume is 151 μm² per μm³ and ε is −3.1 + 2.7i for the polarisation that absorbs most. The sphere's plasmon needs ε₁ near −3.5 and a small ε₂."]}, "run_times": {"this_property": ["r²SCAN single point with independent-particle optics (8 atoms, 400 k-points, 108 bands, k·p interpolation between the k-points): 1.9 min on 4 vCPUs (Intel Xeon)."]}}